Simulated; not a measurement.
{"formula": "VRhIr", "space_group": "Cmcm", "property": "relaxed structure and formation energy", "method": {"name": "r²SCAN", "program": "dft", "known_error": "On alloys and other crystals with few anions or none in our tests, it missed measured formation enthalpies by 0.05 eV per atom and volumes by 1.5% on average. Its competing phases and elements may have used any of our builds. Put on one zero, their energies agreed within 0.13 meV per atom in nine of ten, but about one magnetic run in fifty ended in another state."}, "notes": ["A learned potential took the relaxation's first steps, and DFT finished it. No distortion of lower symmetry was looked for, except any that an order of spins or orbitals brings, so the crystal may be unstable against one.", "The values with spin–orbit coupling rest on a further run, with no atom moved. All the others leave it out.", "The hull is built from a list of measured and predicted phases of these elements, in the same method. Most of those were relaxed by a learned potential and then loosely by DFT, which in a few left the potential's cell as it was.", "In our tests the cohesive energies of 22 transition metals missed by 0.4 eV per atom on average, and a compound carries its elements' errors in proportion.", "The states at the Fermi level are averaged over about 0.1 eV.", "The formation energy is relative to bcc V, fcc Rh and fcc Ir.", "Our list of phases has no other structure of this formula, so none was compared."], "values": {"formation_energy_eV_per_atom": -0.449, "energy_above_hull_meV_per_atom": 65, "cohesive_energy_eV_per_atom": 6.19, "band_gap_eV": 0.0, "states_at_fermi_level_per_eV_per_atom": 0.72, "unenhanced_sommerfeld_coefficient_mJ_per_K2_per_mol_of_atoms": 1.7, "density_g_per_cm3": 14.06, "volume_Å3_per_atom": 13.63, "magnetic_order": "none", "formation_energy_with_spin_orbit_eV_per_atom": -0.45, "band_gap_with_spin_orbit_eV": 0.0, "states_at_fermi_level_with_spin_orbit_per_eV_per_atom": 0.73, "dimensions_of_bonding": 3, "is_polar": false, "nearest_neighbours_Å": {"V–Rh": 2.61, "V–Ir": 2.66}, "neighbours": {"V": "4 Rh (2 at 2.61 and 2 at 2.67 Å), 6 Ir (4 at 2.66 and 2 at 2.71 Å) and 2 V at 2.82 Å [cuboctahedron]", "Rh": "4 V (2 at 2.61 and 2 at 2.67 Å), 4 Rh at 2.66 Å and 4 Ir (2 at 2.70 and 2 at 2.72 Å) [cuboctahedron]", "Ir": "6 V (4 at 2.66 and 2 at 2.71 Å), 2 Ir at 2.68 Å and 4 Rh (2 at 2.70 and 2 at 2.72 Å) [cuboctahedron]"}, "lowest_mixture_of_other_formulas": [{"formula": "VRh3", "space_group": "P6_3/mmc", "share_of_atoms": 0.444, "formation_energy_eV_per_atom": -0.424, "structure_is_from": "the Materials Project"}, {"formula": "VIr", "space_group": "Cmmm", "share_of_atoms": 0.333, "formation_energy_eV_per_atom": -0.605, "structure_is_from": "the Materials Project"}, {"formula": "VIr3", "space_group": "P6_3/mmc", "share_of_atoms": 0.222, "formation_energy_eV_per_atom": -0.554, "structure_is_from": "the Materials Project"}], "energy_above_that_mixture_meV_per_atom": 65}, "structure": {"cell": {"a": 3.697, "b": 11.574, "c": 3.822}, "sites": [["V", "4c", 0, 0.0897, 0.25], ["Rh", "4c", 0, 0.7487, 0.25], ["Ir", "4c", 0, 0.4186, 0.25]], "relaxed_in": "r²SCAN", "before_relaxation": {"source": "a calculated one from the Alexandria database", "space_group": "Cmcm", "cell": {"a": 3.738, "b": 11.662, "c": 3.846}, "sites": [["V", "4c", 0, 0.0892, 0.25], ["Rh", "4c", 0, 0.749, 0.25], ["Ir", "4c", 0, 0.4188, 0.25]]}}, "notes_on_the_results": {"notes": ["The VRh₃ in the mixture lies 9 meV per atom below a measured form, which is in space group Pm-3m (COD 1523066).", "The VIr₃ in the mixture lies 19 meV per atom below a measured form, which is in space group Pm-3m (COD 1538096).", "No lower state came from starting with parallel or opposed spins."]}, "run_times": {"relaxation_and_ground_state": ["The learned potential PET-OMat, first guess at the structure, which DFT may not use (6 atoms): 9 s on 4 vCPUs (AMD EPYC).", "r²SCAN single point, 10 runs: from 6 s (6 atoms, 400 k-points, light settings) to 30 s (12 atoms, 200 k-points, spin-polarised, light settings) on 4 vCPUs (AMD EPYC), summing to 2.0 min.", "r²SCAN single point, 3 runs (12 atoms, spin-polarised, light settings): from 9 s (225 k-points) to 16 s (270 k-points) on 16 vCPUs (AMD EPYC), summing to 36 s.", "r²SCAN relaxation (6 atoms, 480 k-points, 6 steps): 23 s on 4 vCPUs (AMD EPYC).", "r²SCAN relaxation (6 atoms, 1,080 k-points, 4 steps): 9 s on 16 vCPUs (AMD EPYC).", "r²SCAN single point with band energies (6 atoms, 540 k-points, bands at 415 k-points): 11 s on 16 vCPUs (Intel Xeon).", "r²SCAN single point with density of states (6 atoms, 288 k-points, 2,304-point k-mesh for the density of states): 13 s on 4 vCPUs (AMD EPYC).", "r²SCAN+SOC single point with density of states (6 atoms, 288 k-points, 2,304-point k-mesh for the density of states): 23 s on 16 vCPUs (AMD EPYC).", "Together these used 32 vCPU-minutes."]}}